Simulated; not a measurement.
{"formula": "Ag3HfF7", "space_group": "Cm", "property": "point defect", "of": {"defect": "Co on Hf's site"}, "method": {"name": "r²SCAN supercell at one k-point, searched from several starting structures in PBEsol, corrected for its size, and set against HSE06's band edges", "program": "VASP 6.6.1, with our DFT code for the band edges and the permittivity, and pydefect 0.10.1 for the correction", "known_error": "Twenty-nine levels of Ti to Cu, nearly all in tetrahedral semiconductors, were 0.2 eV from measured ones on average, but both in gaps of over 3.5 eV were 0.8 too high; formation energies were 0.5 eV off for Schottky and Frenkel pairs, nearly all in halides, and a like calculation of neutral oxygen vacancies was 0.8 eV off."}, "notes": ["Charges from +3 to −3 were calculated, in a supercell of 55 atoms whose images lie 9.6 Å apart. There, at one mean-value k-point, away from Γ, VASP relaxed 27 defect structures with PBEsol, and then, with r²SCAN, the best at each charge that the defect held. A relaxation stops, often at its first step in the second functional, once it is predicted to gain under 4 meV more in the first or 8 meV in the second, and that gain is counted. One that runs out of steps may have up to 50 meV left. The size correction (after Kumagai and Oba) uses a static permittivity of 7 to 35 by axis.", "The band edges are HSE06's, by our DFT code, 3.5 eV apart. Aligned by the mean electrostatic potential, HSE06's valence-band top lies 1.05 eV below r²SCAN's, and its conduction-band bottom 0.47 eV above r²SCAN's, whose gap is 1.97 eV with the supercell's settings. These values leave out spin–orbit coupling, which narrows the ground state's gap by 0.09 eV. Unless it is said below, a deep level stays put while those edges move, so its depth changes by that edge's shift.", "Only the nearest neighbours are listed, so longer bonds may be left out.", "The remaining notes are on the crystal's structure and ground state.", "r²SCAN puts Cu's and Ag's filled d levels too high, so such a compound's gap is typically 1 to 2 eV too narrow, and can close."], "caution": "Some of these results are doubtful; see the notes after them.", "structure": {"cell": {"a": 7.723, "b": 7.587, "c": 6.26, "beta": 119.99}, "sites": [["Ag", "2a", 0, 0, 0], ["Ag", "4b", 0.0086, 0.2142, 0.6043], ["Hf", "2a", 0.5547, 0, 0.1056], ["F", "2a", 0.3402, 0, 0.2049], ["F", "2a", 0.6288, 0, 0.8291], ["F", "2a", 0.8664, 0, 0.2779], ["F", "4b", 0.1432, 0.2883, 0.3343], ["F", "4b", 0.364, 0.1878, 0.8619]], "relaxed_in": "r²SCAN", "starting_structure": "a calculated one from the Alexandria database"}, "values": {"stable_charges": null, "transition_levels": null}, "ground_state": {"method": "r²SCAN", "program": "our DFT code", "energy_above_hull_meV_per_atom": 14, "magnetic_order": "none"}, "notes_on_the_results": {"notes": ["The defect's levels aren't settled, since at a charge of +3, −1 and −3 the whole cell rearranged. Started from the same rearrangement, the perfect supercell gains nothing that matters in PBEsol, so the rearrangement is the defect's own, and reaches too far for this cell.", "The study goes on without counting those runs of the defect, so none of the numbers below is settled. That leaves no calculated state at a charge of +3, −1 and −3, though one there may be stable. It may lie far lower, so any formation energy below may be far too high, and any charge beyond those that were calculated is a guess. The states that are counted give no level in the gap. But one of the defect's orbitals is on the border between those that move with their band edge and those that don't, which leaves its formation energy unsettled.", "At a charge of 0, with one unpaired electron and 62% of the atoms' spin on three Ag, one Co and one F, it has 6 F at 1.83 to 1.87 Å, where Hf had 7 F at 2.03 to 2.09 Å (of which 1 F is now 3.65 Å away), and lies 0.4 Å off the site, and one F atom has moved 1.2 Å away from the defect's site.", "Formation energy, not settled: 1.03 eV with the Fermi level in mid-gap (1.03 eV at the valence-band top and 1.03 eV at the conduction-band bottom), under the conditions of growth that favour the defect most, with chemical potentials, counted from the elements at 0 K, of −3.93 eV for Co and −13.76 eV for Hf, in equilibrium with solid AgF from our own calculations, solid Ag₂HfF₆ (structure by analogy), solid Ag₃F₄ (structure by analogy) and solid Ag₃CoF₆ from Alexandria. These energies put the crystal 14 meV per atom above its competing phases of other formulas, which is within the functional's error, so it is taken as level with them, which narrows the chemical potentials' range or fixes them.", "At a charge of +3, +1, −1 and −3 at least one starting structure didn't settle, or rearranged the whole cell, and is left out. Where Co has a partly filled d or f shell, its levels are less sure, since r²SCAN misplaces such a shell. The spin isn't settled, since with five unpaired electrons the charge of 0 lies only about 0.02 eV higher than with one.", "These further numbers aren't settled. States at a charge of +3, −1 and −3 aren't counted, since the whole cell rearranged. If they are counted, then by r²SCAN's own states, at +3, +2, +1, 0, −1 and −3, (0/−1) lies 0.96 eV above the valence-band top, the uncounted state at a charge of +3 misses being stable by 1.90 eV and the uncounted state at a charge of −3 misses being stable by 1.15 eV. A carrier in a wide orbital is counted from its band edge there, and moves with it from r²SCAN to HSE06. The energy of so spread a hole depends on the cell. At its one k-point, the perfect crystal's highest filled level lies 0.06 eV below the valence-band top. The formation energy in mid-gap is then 0.24 eV, under the conditions of growth that favour the defect most."]}, "run_times": {"this_property": ["Our DFT code, r²SCAN single point (11 atoms, 60 k-points): 12 s on 4 vCPUs (AMD EPYC).", "Our DFT code, HSE06 single point with band energies (11 atoms, 60 k-points, bands at 3 k-points): 76 s on 16 vCPUs (AMD EPYC).", "Our DFT code, r²SCAN single point with band energies (11 atoms, 128 k-points, bands at 4 k-points): 19 s on 4 vCPUs (AMD EPYC).", "Our DFT code, r²SCAN DFPT Γ-point phonons, permittivity and Born charges with their ground state (11 atoms, 100 k-points, further k-points of its own for the field's response): 63 s on 16 vCPUs (AMD EPYC).", "pydefect, finite-size charge corrections, 27 runs: 2 to 3 s each on 4 vCPUs, summing to 60 s.", "Its runs, timed or not, include those on the perfect crystal, and any on an element, but not those behind its hull of competing phases."]}}